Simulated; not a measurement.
{"formula": "Li2YIn", "space_group": "Fm-3m", "property": "optical response and colour of a metal", "method": {"name": "r²SCAN", "program": "dft", "known_error": "In our tests on 21 metals, its reflectance near 633 nm missed the measured one by 4 percentage points in the median, but by 19 to 28 in copper, TiN and AuAl₂, and in an earlier test by 38 in VN."}, "notes": ["The spectrum is that of independent particles, without local fields or spin–orbit coupling. The free electrons' damping isn't calculated, but taken as 0.1 eV. The transitions between bands are smeared by 0.1 eV, and their lifetimes, which would smooth peaks and dips, are left out.", "A reflectance is a flat surface's at normal incidence, and the colour is that of its mirror reflection in daylight. They and ε are means over polarisations. The film is free-standing and has that mean ε, and the sunlight is AM1.5G. The sphere is far smaller than the wavelength, and a value for a range is a mean over photon energy. The dip is the lowest clear local minimum from 390 to 750 nm, and its place is only rough.", "The lowest plasmon is taken as the first energy at which ε₁ rises through zero with an ε₂ under 2, or under 5 if that zero is sharp. The strongest peak of energy loss can lie far higher."], "structure": {"cell": {"a": 6.841}, "sites": [["Li", "8c", 0.25, 0.25, 0.25], ["Y", "4a", 0, 0, 0], ["In", "4b", 0.5, 0.5, 0.5]], "relaxed_in": "r²SCAN", "starting_structure": "a calculated one from the Alexandria database"}, "values": {"unscreened_plasma_energy_of_free_electrons_eV": 2.11, "lowest_plasmon_eV": 4.78, "interband_onset_eV": null, "width_of_clear_window_above_plasmon_eV": 0.0, "reflectance_percent": {"450 nm": 46, "550 nm": 45, "633 nm": 42, "650 nm": 42}, "permittivity_at_633_nm": {"ε1": 8.2, "ε2": 14}, "dip_in_reflectance": {"wavelength_nm": 650, "reflectance_percent": 42}, "interband_ε2": {"0.5 eV": 22, "0.75 eV": 23, "1 eV": 23, "1.25 eV": 18, "1.5 eV": 16, "2 eV": 14, "3 eV": 23, "5 eV": 9.8}, "colour_CIELAB": {"L*": 73, "a*": -2, "b*": -2, "C*": 3}, "sunlight_absorbed_by_an_opaque_piece_percent": 53, "daylight_through_a_10_nm_film_percent": 28, "absorption_of_a_small_sphere_in_water_um2_per_um3": {"400 to 700 nm": 11, "700 to 1350 nm": 6.1}, "mean_interband_ε2_from_800_to_2500_nm": 20}, "ground_state": {"method": "r²SCAN", "program": "dft", "energy_above_hull_meV_per_atom": 0, "magnetic_order": "none"}, "notes_on_the_results": {"notes": ["The mean ε₁ first rises through zero at 0.40 eV, but with an ε₂ of 30 that is too damped to count as a plasmon. The lowest zero that is sharp, or has little loss, is the plasmon at 4.78 eV.", "Up to 8 eV, the mean ε₂ of the transitions between bands has local peaks of 21 at 3.1 eV and 12 at 5.3 eV. It is already over 1 at 0.3 eV, the lowest energy that is looked at, so no onset is given. It is over 1 at the plasmon, so no clear window, in which it would stay under 1, opens there.", "Between 0.5 and 5 eV, a small sphere of it in water absorbs with its most prominent peak at 4.64 eV, where its cross-section for each volume is 97 μm² per μm³ and ε is −2.0 + 4.7i. The sphere's plasmon needs ε₁ near −3.5 and a small ε₂."]}, "run_times": {"this_property": ["r²SCAN single point with independent-particle optics (4 atoms, 9×9×9 k-mesh, 45 bands, k·p interpolation between the k-points): 8 s on 4 vCPUs (AMD EPYC)."]}}